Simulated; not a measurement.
{"formula": "Gd2Cu2Tl", "space_group": "Cmmm", "property": "optical response and colour of a metal", "method": {"name": "r²SCAN", "program": "dft", "known_error": "In our tests on 21 metals, its reflectance near 633 nm missed the measured one by 4 percentage points in the median, but by 19 to 28 in copper, TiN and AuAl₂, and in an earlier test by 38 in VN."}, "notes": ["The spectrum is that of independent particles, without local fields or spin–orbit coupling. The free electrons' damping isn't calculated, but taken as 0.1 eV. The transitions between bands are smeared by 0.1 eV, and their lifetimes, which would smooth peaks and dips, are left out.", "A reflectance is a flat surface's at normal incidence, and the colour is that of its mirror reflection in daylight. They and ε are means over polarisations. The film is free-standing and has that mean ε, and the sunlight is AM1.5G. The sphere is far smaller than the wavelength, and a value for a range is a mean over photon energy.", "r²SCAN puts the filled d bands of Cu too high, so any transitions from them begin too low, in a true metal by some tenths of an eV. These are the figures of the magnetic order that is given, and can change much with that order. The plasma energy and colour can be far off if the moments are false. r²SCAN misplaces the f levels of Gd, so the transitions from or to them are unreliable.", "The lowest plasmon is taken as the first energy at which ε₁ rises through zero with an ε₂ under 2, or under 5 if that zero is sharp. The strongest peak of energy loss can lie far higher. Over 8 eV ε₁ often grazes zero, so the plasmon can be many eV wide, and another zero could have counted. Its energy hasn't been tested against measurement.", "The remaining notes are on the crystal's structure and ground state.", "r²SCAN can choose the wrong magnetic order in a metal."], "structure": {"cell": {"a": 4.194, "b": 14.11, "c": 3.719}, "sites": [["Gd", "4i", 0, 0.1343, 0], ["Cu", "4j", 0, 0.2975, 0.5], ["Tl", "2c", 0.5, 0, 0.5]], "relaxed_in": "r²SCAN", "starting_structure": "a calculated one, made by putting other elements into a structure from the Materials Project or the Crystallography Open Database and relaxing it with the learned potential PET-OMat"}, "values": {"unscreened_plasma_energy_of_free_electrons_eV": 4.41, "least_unscreened_plasma_energy_over_polarisations_eV": 3.45, "polarisation_of_plasmon_and_onset": "along c", "lowest_plasmon_eV": 11.57, "interband_onset_eV": null, "reflectance_percent": {"450 nm": 47, "550 nm": 50, "633 nm": 51, "650 nm": 52}, "permittivity_at_633_nm": {"ε1": -1.7, "ε2": 14}, "interband_ε2": {"0.5 eV": 54, "0.75 eV": 38, "1 eV": 29, "1.25 eV": 22, "1.5 eV": 15, "2 eV": 14, "3 eV": 11, "5 eV": 5.8}, "plasmonic_quality_−ε1/ε2_at_633_nm": 0.12, "colour_CIELAB": {"L*": 76, "a*": -1, "b*": 3, "C*": 4}, "sunlight_absorbed_by_an_opaque_piece_percent": 42, "daylight_through_a_10_nm_film_percent": 31, "width_of_hyperbolic_range_eV": 0.0, "absorption_of_a_small_sphere_in_water_um2_per_um3": {"400 to 700 nm": 20, "700 to 1350 nm": 7.0}, "mean_interband_ε2_from_800_to_2500_nm": 30}, "ground_state": {"method": "r²SCAN", "program": "dft", "energy_above_hull_meV_per_atom": 0, "magnetic_order": "ferromagnetic"}, "notes_on_the_results": {"notes": ["The free electrons' plasma energy is 4.41 eV (4.8 along a, 3.4 along b and 4.9 along c). The plasmon is given for light polarised along c, where the crystal conducts best. That polarisation's ε₁ first rises through zero at 2.84 eV, but with an ε₂ of 10 that is too damped to count as a plasmon. The lowest zero that is sharp, or has little loss, is the plasmon at 11.57 eV.", "For light polarised along c, the ε₂ of the transitions between bands is already over 1 at 0.3 eV, the lowest energy that is looked at, so no onset is given. A clear window, in which it stays under 1 just above the plasmon, is looked for only where the plasmon lies under 5 eV.", "At 633 nm, by axis, ε is −2.6 + 14i along a, 0.24 + 16i along b and −2.6 + 13i along c. Depending on the polarisation, it reflects 52% along a, 50% along b and 51% along c, a contrast of 2 points.", "The absorption of a small sphere of it in water has no strong, clear peak between 0.5 and 5 eV, but rises to 88 μm² per μm³ by 5 eV. The sphere's plasmon needs ε₁ near −3.5 and a small ε₂.", "From 2.52 eV to 3.45 eV, ε₁ is negative for one polarisation and positive for another, and that is the widest of several such stretches. But to count as hyperbolic it has to be larger in size than ε₂ in both, and no such range is 0.05 eV wide. Within that stretch it comes nearest at 3.12 eV, where ε is −2.1 + 8.8i along a, 1.9 + 14i along b and 0.96 + 10i along c."]}, "run_times": {"this_property": ["r²SCAN single point with independent-particle optics (5 atoms, 768 k-points, 109 bands, k·p interpolation between the k-points, spin-polarised): 4.3 min on 4 vCPUs (Intel Xeon)."]}}